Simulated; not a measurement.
{"formula": "SrLaInO4", "space_group": "Pca2_1", "property": "point defect", "of": {"defect": "Sn on In's site"}, "method": {"name": "r²SCAN supercell at one k-point, searched from several starting structures in PBEsol, corrected for its size, and set against HSE06's band edges", "program": "VASP 6.6.1, with our DFT code for the band edges and the permittivity, and pydefect 0.10.1 for the correction"}, "notes": ["Charges from +1 to −1 were calculated, in a supercell of 112 atoms whose images lie 11.9 Å apart. There, at one mean-value k-point, away from Γ, VASP relaxed twelve defect structures with PBEsol, and then, with r²SCAN, the best at each charge that the defect held. A relaxation stops, often at its first step in the second functional, once it is predicted to gain under 4 meV more in the first or 8 meV in the second, and that gain is counted. One that runs out of steps may have up to 50 meV left. The size correction (after Kumagai and Oba) uses a static permittivity of 17.6 to 17.9 by axis.", "The remaining notes are on the crystal's structure and ground state.", "The gap in r²SCAN is typically 20 to 30% too narrow, by our tests."], "caution": "Some of these results are doubtful; see the notes after them.", "structure": {"cell": {"a": 12.557, "b": 5.945, "c": 5.86}, "sites": [["Sr", "4a", 0.1477, 0.2067, 0], ["La", "4a", 0.146, 0.6932, 0.4808], ["In", "4a", 0.0005, 0.2461, 0.4895], ["O", "4a", 0.0281, 0.46, 0.7804], ["O", "4a", 0.0324, 0.9511, 0.69], ["O", "4a", 0.1696, 0.3008, 0.4138], ["O", "4a", 0.1744, 0.7756, 0.0823]], "relaxed_in": "r²SCAN", "starting_structure": "a calculated one from the Materials Project"}, "values": {"host_band_gap_eV": 4.31, "stable_charges": [1, -1], "further_charges_may_be_stable": true, "transition_levels": [{"charges": "+1/-1", "above_valence_band_eV": 3.79, "below_conduction_band_eV": 0.51}], "formation_energy_with_fermi_level_at_valence_band_top_eV": {"+1": -2.55, "-1": 5.04}, "formation_energy_with_fermi_level_in_mid_gap_eV": -0.39, "growth_for_these_energies": {"favours_the_defect": "most", "chemical_potentials_from_elements_at_0_K_eV": {"Sn": -0.1, "In": 0.0}, "in_equilibrium_with": ["the phases into which the crystal would decompose, in its place", "elemental In", "solid SrO from the Materials Project", "solid SrIn₂O₄ from the Materials Project", "solid Sr₂SnO₄ from the Materials Project"]}}, "ground_state": {"method": "r²SCAN", "program": "our DFT code", "energy_above_hull_meV_per_atom": 35, "magnetic_order": "none"}, "notes_on_the_results": {"notes": ["Aligned by the mean electrostatic potential, HSE06's valence-band top lies 0.64 eV below r²SCAN's, and its conduction-band bottom 0.17 eV above r²SCAN's, whose gap is 3.50 eV with the supercell's settings. Unless it is said below, a deep level stays put while those edges move, so its depth changes by that edge's shift.", "The level (+1/−1) takes more than one electron at once, but there the charge 0 lies 0.08 eV higher with its electron self-trapped (and its self-interaction taken out), so near that a negative U isn't shown.", "At a charge of +1, it has 6 O at 2.07 to 2.14 Å, where In had 6 O at 2.15 to 2.27 Å. At a charge of −1, it has 5 O at 2.12 to 2.29 Å, where In had 6 O at 2.15 to 2.27 Å (of which 1 O is now 3.36 Å away), and one O atom has moved 1.3 Å away from the defect's site.", "These energies put the crystal 35 meV per atom above its competing phases of other formulas, so it is taken as level with them, which narrows the chemical potentials' range or fixes them.", "The following capture's numbers are only for information, and aren't settled, since one of its two states is never stable. At a charge of 0 the defect can capture a hole from the valence-band top, which frees 3.87 eV. The atoms then move, by 3.0 amu^½ Å in mass-weighted distance, and give 1.40 eV to phonons, so the emission peaks at 2.47 eV. Of that relaxation, 0.31 eV is the correction for the cell's size, mostly for the ions' polarisation beyond it. The motion and its forces are only those within the cell. By the forces that set off that motion, the phonons' mean energy is 56 meV, and so the Huang–Rhys factor is 25. That makes the band 0.66 eV wide at half its height in the cold, and 0.74 eV at 300 K. The two states' parabolas cross 1.1 eV up, which is the classical barrier to capture without light. Any error in HSE06's gap passes into these energies. This capture is at the level (+1/0), 3.87 eV above the valence-band top and 0.43 eV below the conduction-band bottom. That isn't among the levels above, since the state at a charge of 0 misses being stable by 0.08 eV where it comes nearest. In that state the electron traps itself. 36% of its orbital is on one Sn, with 31% in all on four O nearby. The Sn's 6 bonds to O, of 2.07 to 2.14 Å, lengthen by between 0.03 and 0.40 Å.", "With the Fermi level at the valence-band top, the formation energy is 1.33 eV at a charge of 0. By these runs that charge is never stable.", "O₂ is taken as no richer than at 1000 K and 1 bar, and all else is at 0 K. With the Fermi level less than 2.55 eV above the valence-band top its energy is below zero, so it would form until it had pushed the Fermi level back.", "Only the nearest neighbours are listed, so longer bonds may be left out. HSE06 often makes so wide a gap too narrow, by a few tenths of an eV or, in the widest, by over 2 eV, so levels may lie further from one edge or both than is given, and one just inside the true gap may be missed. The edges' error also passes into the formation energies of charged states, and of those with a shallow or localised carrier."], "on_the_method": {"known_error": "Twenty donors' levels were 0.15 eV from measured ones on average, but the seven deeper than 0.1 eV were 0.4 off and the worst 1.4; formation energies were 0.5 eV off for Schottky and Frenkel pairs, nearly all in halides, and a like calculation of neutral oxygen vacancies was 0.8 eV off."}}, "run_times": {"this_property": ["Our DFT code, r²SCAN single point (28 atoms, 24 k-points): 27 s on 4 vCPUs (Intel Xeon 6975P-C).", "Our DFT code, HSE06 single point with band energies (28 atoms, 18 k-points, bands at 1 k-point): 2.5 min on 16 vCPUs (AMD EPYC).", "Our DFT code, r²SCAN single point with band energies (28 atoms, 75 k-points, bands at 4 k-points): 16 s on 4 vCPUs (AMD EPYC 9R05).", "Our DFT code, r²SCAN DFPT Γ-point phonons, permittivity and Born charges with their ground state (28 atoms, 24 k-points, further k-points of its own for the field's response): 7.1 min on 4 vCPUs (Intel Xeon 6975P-C).", "pydefect, finite-size charge corrections, 19 runs: 2 to 10 s each on 4 vCPUs, summing to 69 s.", "Its runs, timed or not, include those on the perfect crystal, and any on an element, but not those behind its hull of competing phases."]}}